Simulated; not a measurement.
{"formula": "LaSc3Ag2", "space_group": "P4/mmm", "property": "orbital make-up of the electronic states", "method": {"name": "r²SCAN, with Löwdin's projections of the states", "program": "our DFT code", "known_error": "In our tests on 61 crystals, our DFT code and VASP agreed within 0.05 eV on a centre and 1 point on a share nine times in ten, but another choice of orbitals often changes a share by 10 to 60% of itself, and typically moves a centre by 0.1 eV, or by 0.3 for an early metal's d and 0.7 for a metal's p."}, "notes": ["Our DFT code projects the states on free atoms' orbitals, made orthogonal by Löwdin's method, and our own script averages over energy, so counts and shares are approximate.", "A shell's centre is the mean energy of the middle 80% of its filled states, over all its element's atoms, and its marks are the means around their 10% and 90% points. Its count includes its share of the bonds, so a formally empty shell has one too.", "Energies are from the Fermi level, and states are counted down to −12 eV, or −17 for La 5d and Sc 3d. A shell may have gaps between its marks, so its centre is a mean and needn't be a level. Weight in a distant band can pull a mark far out, and the centre too.", "Densities of states are of both spins, and are converged to about 5%, except beside narrow peaks and in dips. Those at the Fermi level are averaged over about 0.1 eV, so beside a steep edge they take in its tail.", "The rest of the states lies in shells that aren't named, such as most elements' outer s, or in no orbital, as between the atoms. Most metals' empty p shells aren't projected on, so their neighbours' counts and shares take in part of that weight.", "The d shells of La and Sc are wide enough to take in part of the neighbours' states, so their weight in the filled states and at the Fermi level can be too high.", "The f shell of La is empty in the free atom, so its count is mixed in from other states, and its weight in the filled states and at the Fermi level depends much on the projection."], "caution": "The crystal's structure or ground state is in some doubt; see the notes after the results.", "structure": {"cell": {"a": 3.447, "c": 11.843}, "sites": [["La", "1a", 0, 0, 0], ["Sc", "1d", 0.5, 0.5, 0.5], ["Sc", "2h", 0.5, 0.5, 0.2149], ["Ag", "2g", 0, 0, 0.3556]], "relaxed_in": "r²SCAN", "starting_structure": "a calculated one from the Alexandria database"}, "values": {"filled_shells": {"La 5d": {"electrons_per_atom": 2.7, "centre_eV": -0.99, "lower_mark_eV": -2.4, "upper_mark_eV": -0.3}, "La 4f": {"electrons_per_atom": 0.1, "centre_eV": -0.56, "lower_mark_eV": -1.4, "upper_mark_eV": -0.1}, "Sc 3d": {"electrons_per_atom": 1.8, "centre_eV": -1.28, "lower_mark_eV": -4.7, "upper_mark_eV": -0.2}, "Ag 4d": {"electrons_per_atom": 9.7, "centre_eV": -5.29, "lower_mark_eV": -5.7, "upper_mark_eV": -4.7}}, "states_at_the_fermi_level_per_eV_per_atom": 0.76, "mean_states_per_eV_per_atom_in_ranges_from_the_fermi_level": {"−1.5 to 0 eV": 0.86, "−0.3 to 0 eV": 0.91, "0 to 0.3 eV": 0.81, "0 to 1.5 eV": 1.29}, "shares_at_the_fermi_level_percent": {"Sc 3d": 53, "La 5d": 18, "Ag 4d": 2, "La 4f": 2, "the rest": 24}, "states_at_the_fermi_level_per_eV_per_atom_of_its_element": {"La 5d": 0.82, "La 4f": 0.1, "Sc 3d": 0.81, "Ag 4d": 0.053}}, "ground_state": {"method": "r²SCAN", "program": "our DFT code", "energy_above_hull_meV_per_atom": 47, "magnetic_order": "antiferromagnetic"}, "notes_on_the_results": {"notes": ["Within 1.5 eV of the Fermi level the density of states, per eV and atom and averaged over about 0.1 eV, is highest (1.87) at +1.35 eV. Within 1.5 eV of the Fermi level it is lowest (0.36) at −1.35 eV.", "The remaining notes are on the crystal's structure and ground state.", "Only some starts reach its moments, and DFT often gives such a metal moments that the real one lacks, so this one's may not be real."]}, "run_times": {"this_property": ["Our DFT code, r²SCAN single point with density of states (6 atoms, 300 k-points, 2,166-point k-mesh for the density of states, spin-polarised): 47 s on 16 vCPUs (AMD EPYC)."]}}